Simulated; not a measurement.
{"formula": "Cs3NaHg2H8", "space_group": "P-3m1", "property": "electric field gradients and quadrupole couplings", "method": {"name": "r²SCAN", "program": "dft", "known_error": "These runs use's own PAW data, which differ from the ground state's."}, "notes": ["The gradients are for atoms at rest. Vzz is the tensor's principal value of largest size. A coupling is the size of eQVzz/h, for the isotope's tabulated quadrupole moment Q (Stone, IAEA, INDC(NDS)-0833, 2021). A site's number counts its element's sites in the structure's order.", "Spin–orbit coupling is left out, which can move the gradients at and beside Hg. In our tests it moved some heavy elements' by next to nothing, and Bi's in Bi₂Se₃ by over half.", "We haven't compared a gradient at Hg with measurement, so the known error doesn't cover it.", "Our tests had no ²H.", "The remaining notes are on the crystal's structure and ground state.", "The gap in r²SCAN is typically 20 to 30% too narrow, by our tests."], "values": {"sites": {"Cs1": {"Vzz_1e21_V_per_m2": -1.07, "asymmetry": 0.0, "isotope": "133Cs", "quadrupole_coupling_size_MHz": 0.089, "highest_NQR_line_MHz": 0.019}, "Cs2": {"Vzz_1e21_V_per_m2": 3.11, "asymmetry": 0.0, "isotope": "133Cs", "quadrupole_coupling_size_MHz": 0.258, "highest_NQR_line_MHz": 0.055}, "Na": {"Vzz_1e21_V_per_m2": -0.044, "asymmetry": 0.0, "isotope": "23Na", "quadrupole_coupling_size_MHz": 0.111, "highest_NQR_line_MHz": 0.056}, "Hg": {"Vzz_1e21_V_per_m2": -21.1, "asymmetry": 0.0, "Vzz_axis": "along c (towards a neighbouring H)", "isotope": "201Hg", "quadrupole_coupling_size_MHz": 198, "highest_NQR_line_MHz": 98.8}, "H1": {"Vzz_1e21_V_per_m2": 0.89, "asymmetry": 0.0, "isotope": "2H", "quadrupole_coupling_size_MHz": 0.061, "highest_NQR_line_MHz": 0.046}, "H2": {"Vzz_1e21_V_per_m2": 0.59, "asymmetry": 0.1, "isotope": "2H", "quadrupole_coupling_size_MHz": 0.041, "highest_NQR_line_MHz": 0.032}}}, "structure": {"cell": {"a": 6.351, "c": 8.488}, "sites": [["Cs", "1a", 0, 0, 0], ["Cs", "2d", "1/3", "2/3", 0.3169], ["Na", "1b", 0, 0, 0.5], ["Hg", "2d", "1/3", "2/3", 0.7555], ["H", "2d", "1/3", "2/3", 0.9602], ["H", "6i", 0.1807, 0.8193, 0.6658]], "relaxed_in": "r²SCAN", "starting_structure": "a calculated one from the Alexandria database"}, "ground_state": {"method": "r²SCAN", "program": "dft", "energy_above_hull_meV_per_atom": 29, "magnetic_order": "none"}, "run_times": {"this_property": ["r²SCAN single point with electric field gradients (14 atoms, 144 k-points): 17 s on 4 vCPUs (Intel Xeon)."]}}